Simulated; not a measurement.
{"formula": "LaYCrN4", "space_group": "P2_1/m", "property": "relaxed structure and formation energy", "method": {"name": "r²SCAN", "program": "dft", "known_error": "On compounds other than oxides and halides in our tests, it missed measured formation enthalpies by 0.06 eV per atom and volumes by 1.6% on average. Its competing phases and elements may have used any of our builds. Put on one zero, their energies agreed within 0.13 meV per atom in nine of ten, but about one magnetic run in fifty ended in another state."}, "notes": ["A learned potential took the relaxation's first steps, and DFT finished it. No distortion of lower symmetry was looked for, except any that an order of spins or orbitals brings, so the crystal may be unstable against one.", "The hull is built from a list of measured and predicted phases of these elements, in the same method. Most of those were relaxed by a learned potential and then loosely by DFT, which in a few left the potential's cell as it was.", "In our tests the cohesive energies of 22 transition metals missed by 0.4 eV per atom on average, and a compound carries its elements' errors in proportion.", "A label such as N1 counts that element's sites, in the structure's order.", "Our list of phases has no other structure of this formula, so none was compared.", "The gap in r²SCAN is typically 20 to 30% too narrow, by our tests."], "values": {"formation_energy_eV_per_atom": -1.318, "energy_above_hull_meV_per_atom": 44, "cohesive_energy_eV_per_atom": 5.7, "band_gap_eV": 1.65, "gap_is_direct": false, "least_direct_gap_eV": 1.75, "density_g_per_cm3": 5.52, "volume_Å3_per_atom": 14.43, "magnetic_order": "none", "dimensions_of_bonding": 3, "is_polar": false, "nearest_neighbours_Å": {"Cr–N": 1.69, "Y–N": 2.35, "La–N": 2.55}, "neighbours": {"La": "8 N at 2.55 to 2.91 Å, 3 Cr (1 at 3.25 and 2 at 3.28 Å), 2 Y at 3.40 and 3.56 Å and 4 La (2 at 3.98 and 2 at 4.07 Å)", "Y": "9 N (6 at 2.35 to 2.60 and 3 at 2.98 to 3.31 Å), 4 Cr (1 at 2.93, 1 at 2.97 and 2 at 3.21 Å), 2 La at 3.40 and 3.56 Å and 2 Y at 3.53 Å", "Cr": "4 N (1 at 1.69, 2 at 1.73 and 1 at 1.74 Å), 4 Y (1 at 2.93, 1 at 2.97 and 2 at 3.21 Å) and 3 La (1 at 3.25 and 2 at 3.28 Å) [CrN₄ tetrahedron, angles 102 to 112°]", "N1": "1 Cr at 1.69 Å, 3 Y (1 at 2.41 and 2 at 2.98 Å) and 1 La at 2.60 Å", "N2": "1 Cr at 1.74 Å, 1 Y at 2.38 Å and 3 La (1 at 2.55 and 2 at 2.91 Å)", "N3": "1 Cr at 1.73 Å, 2 Y at 2.35 and 2.60 Å and 2 La at 2.60 and 2.74 Å"}, "lowest_mixture_of_other_formulas": [{"formula": "La2CrN4", "space_group": "Pnma", "share_of_atoms": 0.5, "formation_energy_eV_per_atom": -1.357, "structure_is_from": "Alexandria"}, {"formula": "YN", "space_group": "Fm-3m", "share_of_atoms": 0.286, "formation_energy_eV_per_atom": -1.959, "structure_is_from": "the Materials Project"}, {"formula": "CrN", "space_group": "Fm-3m", "share_of_atoms": 0.143, "formation_energy_eV_per_atom": -0.862, "structure_is_from": "the Materials Project"}, {"formula": "N2", "space_group": "Pa-3", "share_of_atoms": 0.071, "formation_energy_eV_per_atom": -0.016, "structure_is_from": "the Materials Project"}], "energy_above_that_mixture_meV_per_atom": 44}, "structure": {"cell": {"a": 5.566, "b": 5.528, "c": 6.913, "beta": 108.19}, "sites": [["La", "2e", 0.218, 0.25, 0.4316], ["Y", "2e", 0.2937, 0.25, 0.9618], ["Cr", "2e", 0.7397, 0.25, 0.8119], ["N", "2e", 0.9143, 0.25, 0.0602], ["N", "2e", 0.9383, 0.25, 0.6618], ["N", "4f", 0.4651, 0.5067, 0.2418]], "relaxed_in": "r²SCAN", "before_relaxation": {"source": "a calculated one from the Alexandria database", "space_group": "P2_1/m", "cell": {"a": 5.603, "b": 5.567, "c": 6.924, "beta": 108.08}, "sites": [["La", "2e", 0.2211, 0.25, 0.4326], ["Y", "2e", 0.2953, 0.25, 0.9623], ["Cr", "2e", 0.7425, 0.25, 0.8121], ["N", "2e", 0.9176, 0.25, 0.0626], ["N", "2e", 0.9413, 0.25, 0.6605], ["N", "4f", 0.4644, 0.5061, 0.2431]]}}, "notes_on_the_results": {"notes": ["Through its 8 N, La shares faces with 2 Y, edges with 4 La, 2 Y and 3 Cr, and corners with 2 La, 5 Y and 2 Cr. Through its 9 N, Y shares faces with 2 La, 2 Y and 1 Cr, edges with 2 La, 2 Y and 3 Cr, and corners with 5 La and 4 Y. Through its 4 N, Cr shares a face with 1 Y, edges with 3 La and 3 Y, and corners with 2 La.", "The formation energy is relative to double hcp La, hcp Y (ferromagnetic in r²SCAN, unlike the real metal; the moments lower that metal by about 40 meV per Y atom), antiferromagnetic bcc Cr and N₂ molecules.", "No moments survive from a start with parallel spins.", "The band gap is indirect, from the zone-boundary point k = (0.5, 0, 0) to Γ. The least direct gap lies at a point near k = (0.31, 0, 0.01). Here k is in the reciprocal axes of the conventional cell."]}, "run_times": {"relaxation_and_ground_state": ["The learned potential PET-OMat, first guess at the structure, which DFT may not use (14 atoms): 9 s on 4 vCPUs (AMD EPYC).", "r²SCAN single point, 2 runs (14 atoms): 15 s (48 k-points, spin-polarised) and 22 s (200 k-points) on 4 vCPUs (AMD EPYC).", "r²SCAN relaxation (14 atoms, 48 k-points, 7 steps): 9 s on 16 vCPUs (AMD EPYC).", "r²SCAN single point with band energies (14 atoms, 48 k-points, bands at 103 k-points): 9 s on 16 vCPUs (AMD EPYC).", "r²SCAN single point with band energies, 2 runs (14 atoms, 48 k-points): 11 s (bands at 23 k-points) and 14 s (bands at 20 k-points) on 4 vCPUs (AMD EPYC).", "Together these used 9.5 vCPU-minutes."]}}